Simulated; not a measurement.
{"material": "A free film of rutile (P4₂/mnm) SnO2 with (110) faces, 6 layers of cations thick, in a 2×1 cell, at its crystal's own lattice, bare, doped with 1 × (2 In for Sn and 1 O vacancy) in the cell", "series": ["A free film of a compound in the phase rutile (P4₂/mnm) with (110) faces, 6 layers of cations thick, in a 2×1 cell, at its crystal's own lattice, bare, doped with 1 × (2 In for the host's cation and 1 O vacancy) in the cell. What changes is the compound.", "A free film of rutile (P4₂/mnm) SnO2 with (110) faces, 6 layers of cations thick, in a 2×1 cell, at its crystal's own lattice, bare, doped with 1 × (a dopant's neutral group) in the cell. What changes is the dopant."], "method": "Plane-wave PAW DFT in VASP 6.6.1, with static nuclei and a 600 eV cutoff, on a neutral periodic film of Sn22In2O47 with 14 Å of vacuum and a dipole correction. It was cut from the crystal's r²SCAN+rVV10 structure (indexed on a cell of 4.748, 4.748 and 3.201 Å at 90.0°, 90.0° and 90.0°), with a face of 6.401 × 6.715 Å at 90.0°. Energies are on a 2×2 k-mesh that is shifted off Γ. Levels are on a 3×4 one with Γ, which can miss a band's edge, and so are HSE06's energies, as differences from r²SCAN+rVV10's. One-shot HSE06 is HSE06's energy and levels on r²SCAN+rVV10's orbitals, without self-consistency. There is no vibrational energy, substrate or electrode. The cell has 24 cation sites, 4 in each layer, so the dopants aren't dilute. At each depth the learned potential PET-MAD, with an electrostatic term of ours, searched their sites and surroundings, from the undoped film's r²SCAN+rVV10 structure. The dopants stay in the named layers of cations, or for an anion beside them, and anything that only balances their charge may lie about a layer further. The middle is only 2 layers under a face's, so it isn't the bulk. It is both central layers, which dopants may share, so the sign of the vacuum's step there can depend on which the search took. r²SCAN+rVV10 relaxed the lowest few, with every atom free and steps from PET-MAD, and the other functionals' values are single points on the lowest that keeps the phase, or failing that the lowest. For the solution energy the undoped film takes up 2 cations of bixbyite In2O3 and gives off 2 cations of rutile SnO2. By our own mark, a doped film keeps its phase if the bonds of the half of its cations that lie furthest from the dopants are, as vectors, within 0.16 Å of the undoped film's on average.", "known_errors": ["r²SCAN+rVV10's segregation energies, against 4 estimated from annealed surfaces (Y in ZrO2 and Al2O3, Ca in MgO and Mg in Al2O3): 143% off on average (our mark is 50%), and 3 are too large in size; 4 of 4 have the right sign. This missed our marks. Their trends across dopants, and the solution energies, are unchecked.", "The crystals' ionisation energies in HSE06, one-shot or self-consistent, against 9 from photoemission on oxides and GaN: 7% off on average (our mark is 10%), and 3 are too large in size; the changes between them are 71% off (mark 50%), and 24 of 27 go the right way. This missed our marks.", "A search with twice the effort, from another seed, found a lower form, by over 0.05 eV a cell, in 3 of 35 of the dopants' depths that keep their phase. The largest gain was 1.05 eV a cell, or 70% of their mean solution energy.", "In PBEsol, Quantum ESPRESSO's energies for each area differ from VASP's by 1.1% on average, in 82 of our bare films.", "On average over the 16 of our bare SnO2 films that had both, one-shot HSE06 differs from self-consistent HSE06 by 1.1% in the energy for each area, +0.05 eV (+0.6%) in the ionisation energy and +0.01 eV (+0.5%) in the gap.", "A dopant's own empty level may be further off. One-shot gaps are wider than self-consistent ones by 10% in TiO2, 32% in CeO2, and within 5% of them in our other compounds that had both.", "A doped film often has several nearly tied forms, and which is lowest can change the vacuum's step by 1 eV, or as much as its whole size."], "thickness_at_the_crystal's_density_nm": 2.01, "segregation_energy_eV_per_In": {"about": "The film's energy with the dopants there, over that with them in its middle.", "in the top layer": {"r²SCAN+rVV10": -1.19, "r²SCAN": -1.153, "PBEsol": -1.038, "LDA": -1.072, "one-shot HSE06": -1.149, "methods_agree_on_the_sign": "yes"}, "in the second layer": {"r²SCAN+rVV10": -0.095, "r²SCAN": -0.094, "PBEsol": -0.093, "LDA": -0.078, "one-shot HSE06": -0.09, "methods_agree_on_the_sign": "yes"}}, "about_the_edges": "Against the vacuum beside each face. The film's own edges are its last filled and first empty levels, wherever in the film they lie.", "the_undoped_film's_own_edges_eV": {"r²SCAN+rVV10": {"top": {"ionisation_energy": 7.78, "electron_affinity": 6.42}, "bottom": {"ionisation_energy": 7.77, "electron_affinity": 6.42}, "gap": 1.35}, "one-shot HSE06": {"top": {"ionisation_energy": 8.64, "electron_affinity": 6.25}, "bottom": {"ionisation_energy": 8.64, "electron_affinity": 6.25}, "gap": 2.39}}, "about_the_sites": "Coordinations are Hoppe's effective ones, with their weighted bond lengths, and charges are Bader's. A vacancy's place is the undoped film's O site that is left over when the others are paired with the doped film's anions. Those often move so that two or more sites share the vacancy, and another of them, a few Å away, could then as well have been given.", "with_the_dopants": {"in the top layer": {"search": "PET-MAD relaxed 797 starts, of which 0 left the phase, and r²SCAN+rVV10 relaxed 2. Of PET-MAD's starts, 1 came from the forms that like dopants or hosts take. The others ended +0.08 eV from this one.", "r²SCAN+rVV10_change_in_the_bonds_far_from_them_A": 0.01, "that_change_in_each_layer_from_the_top_A": [0.41, 0.05, 0.02, 0.01, 0.01, 0.01], "solution_energy_eV_per_In": {"r²SCAN+rVV10": 0.027, "r²SCAN": 0.02, "PBEsol": 0.076, "LDA": 0.056, "one-shot HSE06": -0.039, "methods_agree_on_the_sign": "no"}, "change_from_the_undoped_film_in_the_top's_vacuum_over_the_bottom's_eV": {"r²SCAN+rVV10": -0.83, "r²SCAN": -0.84, "PBEsol": -0.73, "LDA": -0.73}, "the_film's_own_edges_eV": {"r²SCAN+rVV10": {"top": {"ionisation_energy": 6.62, "electron_affinity": 5.6}, "bottom": {"ionisation_energy": 7.45, "electron_affinity": 6.43}, "gap": 1.02}, "one-shot HSE06": {"top": {"ionisation_energy": 7.47, "electron_affinity": 5.42}, "bottom": {"ionisation_energy": 8.3, "electron_affinity": 6.25}, "gap": 2.05}}, "r²SCAN+rVV10_sites": [{"what": "In", "depth_under_the_top_layer_A": -0.05, "coordination": 5.0, "bond_A": 2.147, "bader_charge_e": 1.96}, {"what": "In", "depth_under_the_top_layer_A": -0.07, "distances_to_those_before_A": [3.67], "coordination": 5.0, "bond_A": 2.104, "bader_charge_e": 1.93}, {"what": "O vacancy", "depth_under_the_top_layer_A": -1.36, "distances_to_those_before_A": [4.81, 2.13]}]}, "in the second layer": {"search": "PET-MAD relaxed 797 starts, of which 0 left the phase, and r²SCAN+rVV10 relaxed 3. Of PET-MAD's starts, 1 came from the forms that like dopants or hosts take. The others ended +0.21 and +0.22 eV from this one.", "r²SCAN+rVV10_change_in_the_bonds_far_from_them_A": 0.01, "that_change_in_each_layer_from_the_top_A": [0.18, 0.48, 0.05, 0.02, 0.01, 0.01], "solution_energy_eV_per_In": {"r²SCAN+rVV10": 1.122, "r²SCAN": 1.079, "PBEsol": 1.02, "LDA": 1.05, "one-shot HSE06": 1.021, "methods_agree_on_the_sign": "yes"}, "change_from_the_undoped_film_in_the_top's_vacuum_over_the_bottom's_eV": {"r²SCAN+rVV10": -0.03, "r²SCAN": -0.03, "PBEsol": -0.02, "LDA": -0.02}, "the_film's_own_edges_eV": {"r²SCAN+rVV10": {"top": {"ionisation_energy": 7.75, "electron_affinity": 6.6}, "bottom": {"ionisation_energy": 7.78, "electron_affinity": 6.62}, "gap": 1.15}, "one-shot HSE06": {"top": {"ionisation_energy": 8.61, "electron_affinity": 6.42}, "bottom": {"ionisation_energy": 8.64, "electron_affinity": 6.45}, "gap": 2.19}}, "r²SCAN+rVV10_sites": [{"what": "In", "depth_under_the_top_layer_A": 3.26, "coordination": 4.9, "bond_A": 2.078, "bader_charge_e": 1.94}, {"what": "In", "depth_under_the_top_layer_A": 3.54, "distances_to_those_before_A": [3.54], "coordination": 5.0, "bond_A": 2.086, "bader_charge_e": 1.95}, {"what": "O vacancy", "depth_under_the_top_layer_A": 3.39, "distances_to_those_before_A": [2.14, 2.23]}]}, "in the middle": {"search": "PET-MAD relaxed 798 starts, of which 0 left the phase, and r²SCAN+rVV10 relaxed 3. Of PET-MAD's starts, 2 came from the forms that like dopants or hosts take. The others ended +0.18 and +0.25 eV from this one.", "r²SCAN+rVV10_change_in_the_bonds_far_from_them_A": 0.05, "that_change_in_each_layer_from_the_top_A": [0.07, 0.1, 0.45, 0.07, 0.03, 0.03], "solution_energy_eV_per_In": {"r²SCAN+rVV10": 1.217, "r²SCAN": 1.172, "PBEsol": 1.114, "LDA": 1.128, "one-shot HSE06": 1.11, "methods_agree_on_the_sign": "yes"}, "change_from_the_undoped_film_in_the_top's_vacuum_over_the_bottom's_eV": {"r²SCAN+rVV10": -0.01, "r²SCAN": -0.01, "PBEsol": -0.01, "LDA": -0.01}, "the_film's_own_edges_eV": {"r²SCAN+rVV10": {"top": {"ionisation_energy": 7.76, "electron_affinity": 6.64}, "bottom": {"ionisation_energy": 7.77, "electron_affinity": 6.65}, "gap": 1.13}, "one-shot HSE06": {"top": {"ionisation_energy": 8.64, "electron_affinity": 6.43}, "bottom": {"ionisation_energy": 8.64, "electron_affinity": 6.43}, "gap": 2.21}}, "r²SCAN+rVV10_sites": [{"what": "In", "depth_under_the_top_layer_A": 6.65, "coordination": 5.0, "bond_A": 2.098, "bader_charge_e": 1.93}, {"what": "In", "depth_under_the_top_layer_A": 6.84, "distances_to_those_before_A": [3.55], "coordination": 5.0, "bond_A": 2.066, "bader_charge_e": 1.96}, {"what": "O vacancy", "depth_under_the_top_layer_A": 6.77, "distances_to_those_before_A": [2.23, 2.14]}]}}, "r²SCAN+rVV10_structure_with_the_dopants_in_the_top_layer": {"cell_A": [[6.401, 0.0, 0.0], [0.0, 6.715, 0.0], [0.0, 0.0, 33.5]], "fractional_positions": {"O": "0.9771 0.0000 0.7915; 0.2638 0.3081 0.7613; 0.2637 0.6916 0.7612; 0.7320 0.3055 0.7584; 0.7320 0.6941 0.7584; 0.5049 0.9998 0.7159; 0.9948 0.9997 0.7096; 0.9987 0.4985 0.6891; 0.4975 0.4987 0.6888; 0.2509 0.8046 0.6513; 0.2509 0.1928 0.6511; 0.7466 0.8039 0.6507; 0.7465 0.1934 0.6505; 0.4982 0.4987 0.6112; 0.9985 0.4986 0.6107; 0.4982 0.9976 0.5903; 0.9989 0.9975 0.5896; 0.7485 0.3033 0.5502; 0.2484 0.3034 0.5501; 0.7485 0.6920 0.5500; 0.2485 0.6920 0.5500; 0.9983 0.9976 0.5124; 0.4986 0.9977 0.5122; 0.4984 0.4967 0.4882; 0.9983 0.4967 0.4880; 0.2483 0.8029 0.4505; 0.7483 0.8029 0.4504; 0.2483 0.1907 0.4504; 0.7483 0.1907 0.4503; 0.9983 0.4968 0.4097; 0.4982 0.4968 0.4097; 0.9982 0.9963 0.3902; 0.4982 0.9963 0.3901; 0.7481 0.3002 0.3497; 0.2482 0.3002 0.3496; 0.7481 0.6926 0.3496; 0.2482 0.6926 0.3496; 0.4981 0.9962 0.3126; 0.9981 0.9962 0.3126; 0.9980 0.4960 0.2868; 0.4980 0.4960 0.2868; 0.2479 0.1812 0.2454; 0.7479 0.1812 0.2454; 0.2479 0.8098 0.2453; 0.7479 0.8098 0.2453; 0.4979 0.4948 0.2085; 0.9979 0.4948 0.2085", "In": "0.2330 0.9999 0.7533; 0.9997 0.4998 0.7526", "Sn": "0.7649 0.9999 0.7499; 0.4956 0.4998 0.7487; 0.4990 0.9987 0.6527; 0.9987 0.9987 0.6502; 0.7501 0.4987 0.6498; 0.2465 0.4987 0.6497; 0.7473 0.9977 0.5513; 0.2497 0.9977 0.5511; 0.4985 0.4977 0.5496; 0.9984 0.4977 0.5492; 0.9983 0.9968 0.4515; 0.4983 0.9969 0.4513; 0.2485 0.4968 0.4487; 0.7481 0.4968 0.4487; 0.7482 0.9965 0.3523; 0.2480 0.9965 0.3523; 0.9981 0.4965 0.3474; 0.4981 0.4965 0.3474; 0.4979 0.9955 0.2533; 0.9979 0.9955 0.2533; 0.2479 0.4955 0.2434; 0.7479 0.4954 0.2434"}}, "run_times": ["a crystal's r²SCAN+rVV10 relaxation in VASP, with steps from PET-MAD (6 atoms): 398 s on 16 vCPUs (AMD EPYC).", "a search of the faces with the learned potential PET-MAD, 4 runs (36 to 72 atoms): 105 to 244 s each on 16 vCPUs (Intel Xeon).", "a film's r²SCAN+rVV10 relaxation in VASP, with steps from PET-MAD (36 atoms): 1,744 s on 16 vCPUs (AMD EPYC).", "a film's r²SCAN+rVV10 relaxation in VASP, with steps from PET-MAD, 18 runs (71 to 72 atoms): 1,591 to 5,764 s each on 32 vCPUs (AMD EPYC, Intel Xeon).", "a search of the dopants' sites with the learned potential PET-MAD, 12 runs (71 atoms): 197 to 355 s each on 32 vCPUs (AMD EPYC, Intel Xeon).", "a search of the dopants' sites with the learned potential PET-MAD, 3 runs (71 atoms): 18 to 70 s each on 8 vCPUs (AMD EPYC).", "a film's single points in VASP, in r²SCAN+rVV10, r²SCAN, PBEsol and the LDA, with Bader's charges by critic2, 4 runs (71 to 72 atoms): 3,023 to 4,573 s each on 32 vCPUs (AMD EPYC).", "a film's one-shot HSE06 single point in VASP, after one in r²SCAN+rVV10, 4 runs (71 to 72 atoms): 4,907 to 8,210 s each on 32 vCPUs (AMD EPYC, Intel Xeon).", "a crystal's single points in VASP, in r²SCAN+rVV10, r²SCAN, PBEsol and the LDA, with Bader's charges by critic2 (12 atoms): 449 s on 8 vCPUs (AMD EPYC).", "a crystal's one-shot HSE06 single point in VASP, after one in r²SCAN+rVV10, 2 runs (6 to 12 atoms): 343 to 900 s each on 16 vCPUs (AMD EPYC, Intel Xeon).", "a crystal's r²SCAN+rVV10 relaxation in VASP, with steps from PET-MAD (40 atoms): 3,182 s on 32 vCPUs (AMD EPYC).", "a crystal's single points in VASP, in r²SCAN+rVV10, r²SCAN, PBEsol and the LDA, with Bader's charges by critic2 (40 atoms): 2,667 s on 32 vCPUs (AMD EPYC).", "a crystal's one-shot HSE06 single point in VASP, after one in r²SCAN+rVV10 (40 atoms): 2,011 s on 32 vCPUs (AMD EPYC).", "a crystal's single points in VASP, in r²SCAN+rVV10, r²SCAN, PBEsol and the LDA, with Bader's charges by critic2 (6 atoms): 265 s on 16 vCPUs (Intel Xeon)."]}